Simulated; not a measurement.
{"formula": "CeMgNi4", "space_group": "F-43m", "property": "electron–phonon coupling and superconductivity", "method": {"name": "An attempt at harmonic phonons and their coupling to the electrons by linear response in PBEsol, with spin–orbit coupling, and then at the isotropic Eliashberg equations, with an assumed μ* of 0.13, the conventional value (arXiv:cond-mat/9604124), which we take at the phonons' root mean square energy", "program": "dft", "known_error": "In our tests on 11 heavy superconductors it gave 0.4 to 3.4 times the measured transition temperatures, and typically 0.8 times, but no crystal in those tests has f electrons among its bands. Those runs had passed the checks that this one failed."}, "notes": ["PBEsol treats the f electrons of Ce as ordinary band electrons, which is wrong where they are nearly localised. Their repulsion, which is left out, makes them heavier, and can break pairs or bind them without phonons, so the real heat capacity and transition may be quite different.", "The second relaxation has no spin–orbit coupling.", "It's in PBEsol since we don't run r²SCAN's linear response with spin–orbit coupling.", "The remaining notes are on the crystal's structure and ground state.", "r²SCAN leaves the 4f electron of trivalent Ce at the Fermi level, which can make an insulator a metal. A partly filled 4f shell has several states in r²SCAN, and a calculation can end in one that is up to 0.1 eV per atom above the lowest."], "caution": "Some of these results are doubtful; see the notes after them.", "values": {"electron_phonon_coupling_lambda": null, "superconducting_temperature_K": null}, "structure": {"cell": {"a": 6.962}, "sites": [["Ce", "4a", 0, 0, 0], ["Mg", "4c", 0.25, 0.25, 0.25], ["Ni", "16e", 0.6236, 0.6236, 0.6236]], "relaxed_in": "r²SCAN", "starting_structure": "a calculated one from the Materials Project"}, "ground_state": {"method": "r²SCAN", "program": "dft", "energy_above_hull_meV_per_atom": 0, "magnetic_order": "none"}, "notes_on_the_results": {"notes": ["No value is given. It is a semimetal or a poor metal, with a plasma energy of 0.9 eV in PBEsol, whose few carriers depend too much on the functional and the mesh.", "The run's numbers follow all the same. They may be far off.", "The DFT code relaxed the crystal again in PBEsol, where its volume is 1.6% smaller. Linear response gave its harmonic phonons and their coupling to the electrons, with spin–orbit coupling, on a mesh that stands for a supercell 12 Å wide. The electrons' smearing of 0.4 eV, with which the phonons were calculated, can hide a weak charge-density wave. For the sums over the Fermi surface, the phonons and their coupling were interpolated onto a much denser mesh.", "Coupling: λ = 0.03, with 0.17 states per eV per atom at PBEsol's Fermi level. The density of states is averaged over much less than 0.1 eV, and a mean over that range differs from it. The phonons that couple have a logarithmic mean of 16.2 meV and a root mean square of 19.5 meV, so λ⟨ω²⟩ = 11 meV². That product goes inversely as the mass of the atoms that move, so it weighs light atoms most, and compares the strength of scattering only between crystals of like masses. The highest phonon is 39.5 meV.", "Phonons under 15.5 meV give half of λ. By wavevector, the 24% of the zone that couples most strongly gives half. The three lowest of the 18 branches give 23%. By the atoms that move, Ce gives 0.01, Mg gives 0.00 and Ni gives 0.02.", "Transition: the isotropic Eliashberg equations give none down to 0.1 K with an assumed repulsion of μ* = 0.13, or even 0.10.", "The coupling makes the electrons 1 + λ = 1.03 times as heavy, and with that their heat capacity over the temperature is γ = 2.50 mJ/(mol K²) per formula unit. The bands alone give a plasma energy of E = 0.9 eV and a Fermi speed of v = 0.15 × 10⁶ m/s, in the mean over directions. With no isotropic transition, no gap, penetration depth or coherence length is given.", "With an eighth of the points on the mesh for the Fermi surface, λ comes out 2% higher. The density of states on the mesh for the Fermi surface is 4% below the converged one, so λ is probably about as much too low. The figure that is given for the states at the Fermi level is the converged one, and not the mesh's. The phonons' own mesh wasn't refined. At q = (0.5, 0.5, 0.5) in the reciprocal axes of the cell that is given, where a distortion would double the primitive cell, the phonons are merely interpolated, so an instability there could be missed."]}, "run_times": {"this_property": ["PBEsol single point, 2 runs (6 atoms): 3 s (5×5×5 k-mesh) and 6 s (10×10×10 k-mesh) on 4 vCPUs (Intel Xeon).", "PBEsol relaxation (6 atoms, 432 k-points, 5 steps): 9 s on 4 vCPUs (Intel Xeon).", "PBEsol+SOC DFPT electron–phonon coupling with its ground state, Boltzmann resistivity and Eliashberg equations (6 atoms, 432 k-points, 16-point q-mesh, 8,192-point fine k- and q-mesh): 45 min on 60 vCPUs (Intel Xeon).", "Together these used 45 vCPU-hours."]}}